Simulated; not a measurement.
{"formula": "TlPdPu2S4", "space_group": "Cmcm", "property": "electric field gradients and quadrupole couplings", "method": {"name": "r²SCAN", "program": "dft", "known_error": "In our tests on 74 crystals, none a known magnet or with a U, 83 quadrupole couplings lay typically 10% from the measured ones, but small ones can be far off, and in four salts with nearly degenerate d orbitals Fe's Mössbauer splittings were mostly 1.6 to 3 times too large."}, "notes": ["The gradients are for atoms at rest. Vzz is the tensor's principal value of largest size. A coupling is the size of eQVzz/h, for the isotope's tabulated quadrupole moment Q (Stone, IAEA, INDC(NDS)-0833, 2021). A site's number counts its element's sites in the structure's order.", "Spin–orbit coupling is left out, which can move the gradients at and beside Tl and Pu. In our tests it moved some heavy elements' by next to nothing, and Bi's in Bi₂Se₃ by over half.", "We haven't compared a gradient at Tl with measurement, so the known error doesn't cover it.", "The gradients are those of the magnetic state, whose order, uneven filling of the orbitals or slight distortion can give a site a gradient or an asymmetry that the structure's symmetry forbids. Where it makes a site's atoms differ, the largest is given. An NQR line leaves out the hyperfine field of that order, which would split it.", "The remaining notes are on the crystal's structure and ground state.", "A partly filled 5f shell has several states in r²SCAN, and a calculation can end in one that is up to 0.1 eV per atom above the lowest, with another gap and another ranking of the magnetic orders. In our tests, r²SCAN's volumes for metals with moments on plutonium ran from 6% too small to 10% too large.", "The ground state's moments on plutonium are the spins alone, without the orbital moments that spin–orbit coupling brings. The real moments on plutonium, and their order, may be quite different, and in many such metals they vanish.", "DFT can miss strong correlation in the 5f bands of plutonium, so the real states at the Fermi level may be quite different.", "r²SCAN can give a metal moments that are too large, or that the real one lacks, and can choose the wrong order."], "caution": "Some of these results are doubtful; see the notes after them.", "structure": {"cell": {"a": 4.006, "b": 13.795, "c": 13.965}, "sites": [["Tl", "4c", 0, 0.1134, 0.25], ["Pd", "4c", 0, 0.8374, 0.25], ["Pu", "8f", 0, 0.3673, 0.0648], ["S", "4a", 0, 0, 0], ["S", "4c", 0, 0.4347, 0.25], ["S", "8f", 0, 0.264, 0.605]], "relaxed_in": "r²SCAN", "starting_structure": "a calculated one from the Alexandria database"}, "values": {"sites": {"Tl": {"Vzz_1e21_V_per_m2": 6.31, "asymmetry": 0.4}, "Pd": {"Vzz_1e21_V_per_m2": null}, "Pu": {"Vzz_1e21_V_per_m2": null}, "S1": {"Vzz_1e21_V_per_m2": -1.2, "asymmetry": 0.7, "Vzz_axis": "at 72° to its shortest bond (to Pu)", "isotope": "33S", "quadrupole_coupling_size_MHz": 2.02, "highest_NQR_line_MHz": 1.09}, "S2": {"Vzz_1e21_V_per_m2": -6.7, "asymmetry": 0.76, "Vzz_axis": "along c", "isotope": "33S", "quadrupole_coupling_size_MHz": 11.2, "highest_NQR_line_MHz": 6.15}, "S3": {"Vzz_1e21_V_per_m2": 4.23, "asymmetry": 0.02, "Vzz_axis": "towards a neighbouring Pd", "isotope": "33S", "quadrupole_coupling_size_MHz": 7.1, "highest_NQR_line_MHz": 3.55}}}, "ground_state": {"method": "r²SCAN", "program": "dft", "energy_above_hull_meV_per_atom": 56, "magnetic_order": "ferrimagnetic"}, "notes_on_the_results": {"notes": ["In 10²¹ V/m², Vzz comes out as −0.14 (asymmetry 0.91) at Pd. That isn't given as a value, since it's what is left of large parts that cancel, on which our codes have disagreed.", "In 10²¹ V/m², Vzz comes out as −14.9 (asymmetry 0.71) at Pu. That isn't given as a value, since the f shell may be partly filled, and this calculation can't be relied on for which of its orbitals are filled.", "By Löwdin's projections, S1's p orbital along the axis of Vzz holds 1.58 electrons, and the two across it 1.52 each on average; S2's p orbital along the axis of Vzz holds 1.56 electrons, and the two across it 1.47 each on average; S3's p orbital along the axis of Vzz holds 1.47 electrons, and the two across it 1.53 each on average. These counts move charge from anions to cations, so they compare only between sites with like neighbours, and to about 0.03 electron. In our tests an imbalance of under 0.2 electron followed the gradient poorly.", "At Tl, a coarser mesh of k-points may change the gradient by up to a quarter, or by 0.04 × 10²¹ V/m² where it is small.", "Where the asymmetry is near 1, Vzz's sign and axis say little.", "The remaining notes are on the crystal's structure and ground state.", "Spin–orbit coupling takes the ground state's density of states at the Fermi level from 0.66 to 0.86 per eV per atom. So large a change may come from a sharp peak, and is then unreliable."]}, "run_times": {"this_property": ["r²SCAN single point with electric field gradients (16 atoms, 576 k-points, spin-polarised): 12 min on 32 vCPUs (Intel Xeon).", "r²SCAN single point with electric field gradients (16 atoms, 240 k-points, spin-polarised): 8.4 min on 16 vCPUs (Intel Xeon).", "r²SCAN single point (16 atoms, 240 k-points, spin-polarised): 8.8 min on 16 vCPUs (Intel Xeon).", "Together these used 11 vCPU-hours."]}}